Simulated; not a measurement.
{"formula": "CaTaO2N", "space_group": "Pmc2_1", "property": "band gap", "method": {"name": "HSE06, without phonons or spin–orbit coupling, but for the values that name the coupling", "program": "dft", "known_error": "In our tests on 25 oxides of early transition metals to which it gave 2 to 4 eV, HSE06 missed the measured gap, mostly an edge of absorption, by 0.4 eV on average, and was usually too wide."}, "notes": ["The change that spin–orbit coupling makes to the gap is from HSE06 made self-consistent with it.", "Coordinates of k are in the reciprocal axes of the conventional cell."], "caution": "The crystal's structure or ground state is in some doubt; see the notes after the results.", "structure": {"cell": {"a": 7.788, "b": 5.559, "c": 5.667}, "sites": [["Ca", "2a", 0, 0.2352, 0], ["Ca", "2b", 0.5, 0.2565, 0.0825], ["Ta", "4c", 0.2543, 0.2645, 0.5469], ["O", "2a", 0, 0.329, 0.5475], ["O", "2b", 0.5, 0.1531, 0.5026], ["O", "4c", 0.2034, 0.0378, 0.2348], ["N", "4c", 0.2953, 0.4643, 0.8154]], "relaxed_in": "r²SCAN", "starting_structure": "a calculated one from the Materials Project"}, "values": {"band_gap_eV": 2.68, "gap_type": "indirect", "valence_top_at": "zone-boundary point k = (0.5, 0, 0)", "conduction_bottom_at": "Γ", "least_direct_gap_eV": 2.74, "least_direct_gap_at": "Γ", "band_gap_with_spin_orbit_eV": 2.64, "least_direct_gap_with_spin_orbit_eV": 2.7}, "measured": ["Measured on CaTaO2N (perovskite, Pnma): band gap 2.4 eV.", "Measured on CaTaO2N (orthorhombic perovskite, Pnma): band gap 2.4 eV (powder, diffuse reflectance).", "Measured on CaTaO2N (orthorhombic perovskite, Pnma): band gap 2.47 eV (powder, UV-vis diffuse reflectance).", "Measured on CaTaO2N (alloy, Pnma): band gap 2.6 eV.", "Measured on CaTaO2N (Pnma): optical gap 2.4 eV (powder, diffuse reflectance onset)."], "ground_state": {"method": "r²SCAN", "program": "dft", "energy_above_hull_meV_per_atom": 1, "band_gap_eV": 2.01, "band_gap_with_spin_orbit_eV": 1.96, "magnetic_order": "none"}, "notes_on_the_results": {"notes": ["The remaining notes are on the crystal's structure and ground state.", "Learned potentials relaxed some other structures of this formula and put them higher, and DFT didn't calculate them, so one may still be lower."]}, "run_times": {"this_property": ["HSE06 single point with band energies, 2 runs (20 atoms): 24 s (3×3×3 k-mesh, bands at 2 k-points) and 30 s (32 k-points, bands at 1 k-point) on 16 vCPUs (AMD EPYC).", "HSE06+SOC single point with band energies (20 atoms, 3×3×3 k-mesh, bands at 2 k-points): 1.9 min on 32 vCPUs (AMD EPYC).", "Together these used 75 vCPU-minutes."]}}